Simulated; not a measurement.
{"formula": "CaMg4Ag", "space_group": "Pmma", "property": "surface energy and work function", "of": {"face": "(1 0 1)", "termination": "half a plane of Mg, with Ca at 0.85 Å beneath it as cut"}, "method": {"name": "r²SCAN on a slab", "program": "dft", "known_error": "In our r²SCAN tests, work functions were 0.2 eV too low on average and up to 0.7 (37 faces of 16 crystals), and five elements' mean surface energies within 21% of measurement; compounds' are untested."}, "notes": ["The surface stress is rough: in our test on one face of a metal, it went from 0.8 to 1.9 N/m with the mesh and the thickness.", "The cut leaves half of one plane on each side, and a face that ends in a whole plane can have very different values.", "The cut breaks 21.7 Ca–Mg (3.45 to 3.76 Å), 13.8 Mg–Mg (3.11 to 3.35 Å) and 2.0 Mg–Ag (2.71 Å) bonds per nm², for the two new faces together.", "The slab is bare and stoichiometric. A learned potential (PET-OMat) chose its cut and starting positions, from which r²SCAN relaxed it. A reconstruction may have been missed, and no other thickness was tried."], "values": {"surface_energy_J_per_m2": 0.77, "work_function_eV": 3.23, "tensile_surface_stress_averaged_over_directions_N_per_m": 0.3, "outer_atoms_move_out_from_slab_middle_A": {"Mg": -0.04}}, "structure": {"cell": {"a": 8.807, "b": 4.337, "c": 7.694}, "sites": [["Ca", "2e", 0.25, 0, 0.3966], ["Mg", "2a", 0, 0, 0], ["Mg", "2f", 0.25, 0.5, 0.0485], ["Mg", "4j", 0.0594, 0.5, 0.6974], ["Ag", "2e", 0.25, 0, 0.7954]], "relaxed_in": "r²SCAN", "starting_structure": "a calculated one from the Alexandria database", "slab": {"atoms": 48, "thickness_A": 11.6, "surface_cell": {"a": 4.34, "b": 23.39, "gamma": 90.0}}}, "ground_state": {"method": "r²SCAN", "program": "dft", "energy_above_hull_meV_per_atom": 18, "magnetic_order": "none"}, "notes_on_the_results": {"notes": ["Another cut of this face gives 0.78 J/m², as the mean of its two sides."]}, "run_times": {"this_property": ["The learned potential PET-OMat, first guess at the structure, which DFT may not use (12 atoms): 8 s on 4 vCPUs (AMD EPYC).", "The learned potential PET-OMat, screening and relaxations of candidate slabs, 3 runs (at most 112 atoms): from 34 s (1 face) to 3.2 min (13 faces) on 16 vCPUs (AMD EPYC), summing to 4.7 min.", "r²SCAN relaxation in a fixed cell, 6 runs (cell with vacuum): from 43 s (24 atoms, 45 k-points, 4 steps) to 2.9 min (48 atoms, 27 k-points, 4 steps) on 16 vCPUs, summing to 8.1 min.", "r²SCAN single point, 11 runs: from 24 s (12 atoms, 832 k-points) to 3.6 min (48 atoms, 52 k-points, cell with vacuum) on 16 vCPUs (Intel Xeon), summing to 15 min.", "Together these used 7.5 vCPU-hours.", "These runs were for 6 cuts of its faces together."]}}